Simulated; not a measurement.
{"material": "amorphous Al₄₇Y₂₆Si₁₄B₁₃ oxynitride with 32% N", "nominal_atomic_percent": {"Al": 19.97, "B": 5.52, "N": 18.4, "O": 39.11, "Si": 5.95, "Y": 11.05}, "how_its_cells_were_made": "The learned potential PET-MAD-S 1.6 cooled 6 melts of about 100 atoms (starting temperature 4000 to 4200 K) at 110 to 120 K/ps, with its pressure corrected to DFT's, to 45% of their starting temperature, and then to 300 K in a few ps. VASP, in r²SCAN+rVV10 without spin, then relaxed each glass's atoms and volume at 0 K. Springs kept the hot anions from pairing. So fast a quench leaves more disorder than a real glass has, and the composition may really crystallise or unmix.", "cell": "Number 5 of 6. One cell's values scatter about the glass's.", "atoms_in_the_cell": {"Al": 20, "B": 5, "N": 18, "O": 39, "Si": 6, "Y": 11}, "structure": {"method": "A learned potential's quench, last relaxed in r²SCAN+rVV10 by our DFT code.", "cubic_cell_side_angstrom": 10.659, "positions_angstrom": {"Al": [[0.91, 9.77, 4.52], [4.95, 10.42, 2.29], [7.38, 4.72, 10.09], [3.61, 0.26, 4.99], [10.58, 4.12, 4.67], [8.83, 7.95, 6.48], [7.82, 5.78, 2.19], [6.26, 6.37, 7.6], [8.96, 6.55, 9.18], [10.54, 6.83, 3.96], [9.3, 1.57, 3.64], [4.88, 3.61, 6.33], [0.82, 5.93, 10.41], [6.13, 10.31, 10.1], [0.82, 1.29, 6.29], [2.49, 3.07, 5.04], [9.27, 0.62, 8.9], [7.93, 10.17, 1.97], [2.83, 5.84, 4.68], [5.88, 7.9, 3.23]], "B": [[4.94, 5.49, 2.77], [2.98, 2.23, 7.4], [6.9, 2.19, 5.0], [1.53, 0.11, 0.54], [8.94, 7.78, 0.76]], "N": [[1.36, 9.36, 0.7], [1.13, 5.44, 3.92], [7.93, 1.19, 4.84], [10.36, 0.47, 4.68], [9.69, 1.25, 7.21], [3.05, 1.58, 6.08], [3.9, 1.11, 1.63], [0.85, 3.1, 5.82], [2.74, 7.41, 5.59], [10.09, 7.29, 10.58], [2.43, 10.46, 3.64], [6.22, 6.08, 3.07], [1.11, 1.19, 1.39], [4.08, 3.0, 7.94], [3.72, 4.37, 5.2], [6.04, 2.12, 6.11], [9.07, 9.17, 0.99], [6.04, 3.5, 9.95]], "O": [[9.36, 4.57, 5.95], [5.08, 0.36, 3.95], [8.99, 4.78, 9.31], [7.85, 7.01, 0.98], [0.59, 8.37, 3.44], [9.43, 2.17, 9.7], [4.21, 5.4, 9.32], [6.38, 0.07, 1.19], [7.82, 4.3, 1.19], [5.36, 8.11, 4.9], [4.91, 0.94, 9.67], [10.37, 10.02, 9.38], [9.88, 3.17, 3.32], [0.87, 5.56, 8.67], [7.13, 9.21, 3.27], [8.99, 6.07, 3.45], [4.76, 4.32, 2.08], [8.43, 9.64, 6.24], [2.44, 0.48, 10.13], [0.64, 4.46, 0.7], [3.41, 3.06, 10.53], [6.15, 4.76, 6.89], [7.47, 0.23, 9.09], [9.55, 7.62, 7.99], [4.18, 9.74, 6.32], [4.86, 7.42, 7.43], [7.12, 6.33, 9.16], [3.71, 6.18, 3.05], [1.28, 10.05, 6.33], [10.19, 7.48, 5.54], [5.23, 8.91, 9.88], [2.29, 8.31, 8.54], [1.76, 1.88, 8.01], [8.53, 1.19, 2.09], [7.39, 7.0, 6.36], [6.81, 3.18, 3.98], [2.27, 6.54, 0.64], [4.62, 8.7, 2.23], [2.36, 2.61, 3.31]], "Si": [[3.67, 1.43, 10.66], [10.51, 9.05, 0.02], [4.19, 8.04, 6.06], [9.12, 0.45, 5.86], [4.43, 3.84, 9.42], [2.35, 1.15, 2.55]], "Y": [[6.43, 10.09, 5.34], [1.05, 7.21, 7.2], [2.42, 8.16, 2.31], [6.48, 2.06, 8.29], [10.04, 2.75, 1.0], [2.42, 4.52, 1.96], [6.26, 2.75, 1.82], [3.81, 7.41, 9.73], [7.5, 5.14, 5.09], [10.41, 3.58, 7.86], [2.63, 10.3, 8.02]]}}, "density": {"method": "The volume that VASP's r²SCAN+rVV10 gave after the learned potential's quench.", "known_error": "It was 4% from the measured density (root mean square) in 45 oxide glasses and dense films.", "g_per_cm3": 3.59}, "thermal_conductivity": {"method": "Calculated by the harmonic theory of Allen and Feldman, in r²SCAN+rVV10 without spin, by our plane-wave PAW DFT code. That relaxed the cell's atoms again at its volume, to 0.003 eV/Å, and found its force constants by perturbation theory, at 500 eV and Γ. They were interpolated to 4×4×4 wavevectors, with the long-ranged forces of the Born charges. A mode's diffusivity sums its couplings to the others by the heat flux, and we gave that sum's delta function a Gaussian's standard deviation of 1.4 meV, which is four spacings of the lower half of the modes. The modes have Bose–Einstein statistics, and the structure is frozen at every temperature. Anharmonicity, the long free paths of sound waves, any electrons' heat and a film's interfaces are left out.", "known_error": "It usually reads low, and it failed its check on films. For about 55 bulk oxide glasses at room temperature, it gave a median 0.8 of the measured value, and 0.65 to 1.1 for eight in ten. About a quarter of those were measured as diffusivities, which we multiplied by our own heat capacities. For 19 oxide and nitride films the median was 0.8 too, but that range was 0.5 to 1.6, and it predicted the changes between one laboratory's films no better than assuming none. In–Zn and In–Ga–Zn oxides read 0.45 to 0.75, and no oxide of Hf or Zr could be checked. Other temperatures are nearly unchecked, and the cold values can be much lower still, as Si₃N₄'s was at 100 K.", "at_300_k_w_per_m_k": 0.974, "along_x_y_and_z_at_300_k_w_per_m_k": [0.993, 1.0, 0.926], "by_temperature_w_per_m_k": {"100 K": 0.443, "150 K": 0.646, "200 K": 0.793, "250 K": 0.898, "300 K": 0.974, "400 K": 1.07, "500 K": 1.13, "600 K": 1.16}}, "dielectric_response": {"method": "Perturbation theory in r²SCAN+rVV10 by our DFT code, on a shifted 2×2×2 mesh, with the ions' part from the harmonic modes at Γ. One soft mode can dominate that part in a cell.", "known_error": "These weren't themselves checked against measurements. In 356 oxide cells both constants were a median 2% above those of a method in VASP, whose static constant erred by about 25% against measured oxides. That one was 1.6 to 1.8 times too high for five of nine films with much La or Zr, and only 0.4 to 0.6 of the four highest measured constants, those of Nb₂O₅, SrTa₂O₆, LaLuO₃ and a bismuth borate.", "electronic_dielectric_constant": 3.48, "static_dielectric_constant": 11.7, "mean_born_charges_e": {"Al": 2.67, "B": 2.03, "N": -2.34, "O": -2.07, "Si": 3.08, "Y": 3.71}}, "run_times": ["r²SCAN+rVV10 relaxation, perturbation theory with a field and Allen–Feldman sums in our DFT code (99 atoms): 387 s on 16 vCPUs (AMD EPYC)."]}